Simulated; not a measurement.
{"formula": "IrSi3As2", "space_group": "P1", "property": "second-order optical susceptibility", "method": {"name": "r²SCAN perturbation theory to third order, for the electrons at low frequency with the ions held", "program": "The DFT code, with our own scripts for the figures over directions", "known_error": "In our tests on CdTe, ZnGeP₂, GaAs and ZnO, whose gaps in r²SCAN are under 1.5 eV, the largest entries were 1.2, 1.2, 1.35 and 3.2 times those measured with infrared light (ZnO's by Zu et al., arXiv:2304.14532), and a smaller entry was far rougher."}, "notes": ["The response has local fields but no excitons, and keeps r²SCAN's own gap, which is about 0.8 eV on its k-mesh, though a mesh can miss the band edges.", "d is half of χ⁽²⁾, in Voigt's notation with x along a and y in the plane of a and b. Symmetry, and Kleinman's at low frequency, gives the entries that aren't listed, and all change sign in the inverted crystal.", "A powder's d is Kurtz and Perry's root mean square over orientations, which ignores phase matching. The largest d is a size, without its sign.", "The values leave out spin–orbit coupling."], "structure": {"cell": {"a": 5.238, "b": 5.674, "c": 7.8, "alpha": 95.21, "beta": 93.18, "gamma": 109.23}, "sites": [["Ir", "1a", 0, 0, 0], ["Ir", "1a", 0.1196, 0.2443, 0.3828], ["Si", "1a", 0.1813, 0.7379, 0.8231], ["Si", "1a", 0.3413, 0.0176, 0.2135], ["Si", "1a", 0.4602, 0.2862, 0.6214], ["Si", "1a", 0.7108, 0.6155, 0.0764], ["Si", "1a", 0.7798, 0.2522, 0.1608], ["Si", "1a", 0.8189, 0.8866, 0.481], ["As", "1a", 0.3138, 0.3953, 0.891], ["As", "1a", 0.428, 0.6596, 0.2976], ["As", "1a", 0.6249, 0.975, 0.7415], ["As", "1a", 0.9145, 0.5299, 0.5617]], "relaxed_in": "r²SCAN", "starting_structure": "a calculated one from the Alexandria database"}, "values": {"powder_d_pm_per_V": 124, "largest_d_with_pump_and_harmonic_polarised_alike_pm_per_V": 290, "light_polarised_for_that_d": "at θ = 20° from z and φ = 11° from x", "d_pm_per_V": {"d33": -231, "d13": -105, "d16": -18.8, "d14": -13.9, "d12": -13.5, "d11": -10.8, "d32": -8.65, "d23": -8.04, "d31": -3.43, "d22": -0.48}, "refractive_indices_for_light_polarised": {"at θ = 73° from z and φ = −162° from x": 3.961, "at θ = 65° from z and φ = 100° from x": 4.185, "at θ = 30° from z and φ = −41° from x": 4.25}, "miller_ratio_pm_per_V": 0.03}, "ground_state": {"method": "r²SCAN", "program": "dft", "energy_above_hull_meV_per_atom": 75, "magnetic_order": "none"}, "notes_on_the_results": {"notes": ["Miller's ratio is the powder's d over the cube of the mean linear susceptibility. The run bounds its own numerical error at 0.63 pm/V in an entry of d.", "The remaining notes are on the crystal's structure and ground state.", "At its size, the gap in r²SCAN is typically 20 to 40% too narrow, by our tests, and can be under half the real one."]}, "run_times": {"this_property": ["r²SCAN DFPT Raman tensors and χ⁽²⁾ with their ground state (12 atoms, 60 k-points, 770-point k-mesh for the density and further k-points of its own for the field's response): 43 min on 16 vCPUs (Intel Xeon)."]}}